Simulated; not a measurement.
{"formula": "LaCrPoO6", "space_group": "P-31c", "property": "refractive index and optical absorption", "method": {"name": "r²SCAN by independent particles, moved to HSE06's gap, without excitons, local fields, phonons or spin–orbit coupling", "program": "dft", "known_error": "We have no test on magnets, and in our tests on 54 other crystals with direct gaps over 1.2 eV, it missed the refractive index measured below the gap by 3% on average."}, "notes": ["The onsets share the error of HSE06's gap. In our tests on 44 magnetic insulators of 3d metals, HSE06 missed the measured gap, mostly an edge of absorption, by 0.7 eV on average, and was usually too wide.", "The remaining notes are on the crystal's structure and ground state.", "Nearly all the compounds of Po from which the hull is built are copies of like elements' compounds, so a missing competing phase is likelier than usual.", "r²SCAN can choose the wrong magnetic order, or give one to a crystal that really has none."], "caution": "Some of these results are doubtful; see the notes after them.", "structure": {"cell": {"a": 5.303, "c": 10.411}, "sites": [["La", "2b", 0, 0, 0], ["Cr", "2c", "1/3", "2/3", 0.25], ["Po", "2d", "2/3", "1/3", 0.25], ["O", "12i", -0.0174, 0.3584, 0.6434]], "relaxed_in": "r²SCAN", "starting_structure": "a guess, made by putting other elements into another crystal's structure, with its cell estimated from like compounds, by learned potentials and a fit to DFT's volumes"}, "values": {"refractive_index_at_long_wavelengths": 2.35, "electronic_permittivity": 5.53, "refractive_index_at_589_nm": 2.97, "refractive_index_at_589_nm_by_polarisation": {"across c": 3.31, "along c": 2.16}, "birefringence_at_long_wavelengths": 0.466, "birefringence_at_589_nm": 1.189, "abbe_number": null, "onset_of_direct_absorption_at_1_per_μm_eV": 2.18, "onset_above_band_gap_eV": 0.12, "onset_of_direct_absorption_at_10_per_μm_eV": 2.3, "direct_absorption_at_589_nm_per_μm": 0, "efficiency_of_an_ideal_solar_cell_0.5_μm_thick_by_direct_absorption_percent": 16.1}, "ground_state": {"method": "r²SCAN", "program": "dft", "energy_above_hull_meV_per_atom": 137, "magnetic_order": "antiferromagnetic"}, "notes_on_the_results": {"notes": ["Every transition is moved up by 1.26 eV, which makes the least direct gap 2.12 eV, as in HSE06. The band gap in HSE06 is 2.06 eV, and without phonons nothing is absorbed between the two.", "The transition across r²SCAN's least direct gap is forbidden or nearly so: its Kane energy 2|p|²/m is under 0.01 eV. No transition at that point up to 3.0 eV higher has a mean Kane energy of 1 eV.", "Some polarisation reaches 1 per μm at 2.15 eV, and at 2.29 eV all of them do, a spread of 0.14 eV. By axis, it is first reached at 2.17 eV across c and 2.28 eV along c.", "Up to 9 eV, the mean ε₂, smoothed by 0.1 eV, has peaks of 11 at 2.5 eV, 3.3 at 4.8 eV and 7.9 at 8.1 eV.", "The mean index doesn't rise from 656 nm to 486, where it is 2.70 and 2.69, so it has no Abbe number.", "Sunlight (AM1.5G) offers 13.3 mA/cm² above the band gap of 2.06 eV, of which a film 500 nm thick on a mirror, with no reflection at its front, absorbs 10.0 by direct transitions. With only the radiative loss of a perfect absorber with that gap, a film's efficiency would be 16.1%. That is as uncertain as the absorption near the edge.", "The shift exceeds the gap that it corrects, so the strength of the absorption near the edge is uncertain. Where that absorption is strong, the index is uncertain too, even at long wavelengths. In a magnet one shift for all transitions is crude, and those within an ion's own shell, which colour many such crystals, are missing. Its magnetic order, with its orbitals, has less symmetry than the given structure, and so adds to any difference between polarisations. Domains, or warmth, would average that part out. If p, d or f levels of Po form a band edge, spin–orbit coupling mixes them, which can brighten a weak or forbidden transition, though not one that parity forbids, and can shrink the spread between polarisations. r²SCAN misplaces the f levels of La, so the transitions from or to them are unreliable.", "The order of its spins splits polarisations that the given structure makes alike, so the spread of the onsets is unsure, and the birefringence may owe something to that order.", "The remaining notes are on the crystal's structure and ground state.", "A non-collinear magnetic order, of which none was calculated, is likely to be lower.", "The ground state's band edges weren't searched for again with spin–orbit coupling, so its gap with that may be too wide.", "Without a U, the gap in r²SCAN of a compound with moments on an open d shell can be several times too narrow."]}, "run_times": {"this_property": ["HSE06 single point with band energies (36 atoms, 16 k-points, bands at 5 k-points, spin-polarised): 3.0 min on 32 vCPUs (Intel Xeon).", "r²SCAN single point with independent-particle optics, 2 runs (36 atoms, 72 k-points, spin-polarised): 33 s (1 k-point for the optics, 114 empty bands) and 47 min (176 empty bands, k·p interpolation between the k-points) on 16 vCPUs (AMD EPYC).", "Together these used 14 vCPU-hours."]}}